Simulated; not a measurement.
{"material": "amorphous LaTaO₄ on GaN", "family": "amorphous insulators on GaN and silicon carbide", "design": {"channel": "GaN", "host": "Ta", "guest": "La", "share": 0.5, "nitrogen": 0}, "what": "one periodic stack of amorphous LaTaO₄ and GaN(0001), with two interfaces", "formula": "Ga120La17Ta17H18N120O77", "method": "Quenched from the melt with the learned potential PET-MAD, and partly relaxed in r²SCAN with the channel's inner planes held. The barriers use this stack's line-up, HSE06 edges for the channel, and dielectric-dependent PBE0 edges for the vibrating glass. The channel is two mirrored halves, whose backs are capped with hydrogen and face each other across a gap.", "check_against_measurements": {"summary": "Barriers for holes were compared with 18 photoemission values from three groups, mostly of simple oxides on GaN. A change of insulator within one group's values was 0.63 eV off, against 1.03 eV for predicting no change, but among the metal oxides alone it was hardly better than predicting no change. Barriers for electrons failed the same check (1.6 eV off, no better than no change), and oxynitrides, the interface's own dipole and the other properties are unchecked.", "properties": {"barrier for holes": {"bar": "missed, with an error in a change of 0.63 eV, where 0.5 was allowed and predicting no change gives 1.03", "least_change_taken_as_resolved": "0.65 eV"}}, "failed": {"barrier for electrons": "an error in a change of 1.63 eV, against a bar of 0.50 and 1.60 for predicting no change"}}, "known_limit": "Against 12 measured cases on GaN and SiC, ten of this method's conduction edges were within about 0.8 eV, as often high as low. MgO's was about 3 eV too low, and that of an oxide of Al and Ti 1.5 eV too high. So a change in the barrier for electrons between insulators was no better than predicting none.", "caveats": ["By our own rule, a cell is partly crystallised if its cations' strongest Bragg peak is over half a perfect crystal's. Glassy ones have 0.15 to 0.4 of it, and some lie between.", "The hybrid's gaps of these glasses can miss those of real films by about 2 eV either way. Silica's is 9.9 eV against a measured 8.9 (Afanas'ev and Stesmans, 2000), and MgO's barriers on GaN are 2.3 eV for holes and 0.1 for electrons, against a measured 1.2 and 2.8 (Supardan and colleagues, 2019)."], "against_photoemission": "This very pair wasn't compared. In the check's La₂O₃ on GaN, the barrier for holes is 0.97 eV below one group's measured value. In the check's Ta₂O₅ on GaN, the insulator's conduction edge over the channel's valence edge is 0.78 eV above one group's measured value, and the barrier for holes is 0.44 eV above one group's measured value. This design may miss by another amount.", "quench_ps": 13.8, "partly_crystallised": false, "strongest_bragg_peak_of_the_cations": 0.216, "barriers_ev": {"electrons": 1.622, "holes": 1.021}, "r2scan_gap_at_one_k_point_ev": 2.401, "largest_force_left_ev_angstrom": 0.172, "structure_from_learned_potential": {"lattice_angstrom": [[9.567, 5.524, 0.0], [-9.567, 5.524, 0.0], [0.0, 0.0, 46.31]], "sites_fractional": [["Ga", 0.9925, 0.4924, 0.6037], ["Ga", 0.1602, 0.8264, 0.6069], ["Ga", 0.9976, 0.0019, 0.607], ["Ga", 0.1725, 0.3377, 0.6059], ["Ga", 0.3289, 0.6697, 0.6057], ["Ga", 0.3294, 0.1653, 0.5984], ["Ga", 0.5018, 0.5022, 0.6046], ["Ga", 0.6583, 0.8279, 0.6049], ["Ga", 0.5021, 0.0026, 0.6095], ["Ga", 0.6617, 0.3303, 0.6055], ["Ga", 0.8288, 0.6618, 0.6059], ["Ga", 0.8247, 0.1564, 0.6056], ["N", 0.1599, 0.6623, 0.5913], ["N", 0.331, 0.9968, 0.5943], ["N", 0.1639, 0.1672, 0.5912], ["N", 0.336, 0.5057, 0.5919], ["N", 0.494, 0.8362, 0.592], ["N", 0.496, 0.3323, 0.5908], ["N", 0.6669, 0.6672, 0.5911], ["N", 0.8288, 0.9931, 0.5916], ["N", 0.6632, 0.1656, 0.5922], ["N", 0.8276, 0.4955, 0.5914], ["N", 0.9969, 0.8327, 0.5932], ["N", 0.9969, 0.3253, 0.5928], ["Ga", 0.1662, 0.6662, 0.5495], ["Ga", 0.3337, 0.9974, 0.5499], ["Ga", 0.1644, 0.1666, 0.5488], ["Ga", 0.3339, 0.5013, 0.5498], ["Ga", 0.4991, 0.8339, 0.55], ["Ga", 0.5012, 0.3348, 0.5485], ["Ga", 0.6674, 0.6675, 0.5494], ["Ga", 0.8328, 0.9988, 0.5497], ["Ga", 0.6661, 0.1661, 0.5501], ["Ga", 0.8327, 0.4998, 0.5494], ["Ga", 0.9994, 0.8333, 0.5505], ["Ga", 0.9994, 0.3317, 0.55], ["N", 0.0, 0.5, 0.536], ["N", 0.1667, 0.8333, 0.536], ["N", 0.0, 0.0, 0.536], ["N", 0.1667, 0.3333, 0.536], ["N", 0.3333, 0.6667, 0.536], ["N", 0.3333, 0.1667, 0.536], ["N", 0.5, 0.5, 0.536], ["N", 0.6667, 0.8333, 0.536], ["N", 0.5, 0.0, 0.536], ["N", 0.6667, 0.3333, 0.536], ["N", 0.8333, 0.6667, 0.536], ["N", 0.8333, 0.1667, 0.536], ["Ga", 0.0, 0.5, 0.4937], ["Ga", 0.1667, 0.8333, 0.4937], ["Ga", 0.0, 0.0, 0.4937], ["Ga", 0.1667, 0.3333, 0.4937], ["Ga", 0.3333, 0.6667, 0.4937], ["Ga", 0.3333, 0.1667, 0.4937], ["Ga", 0.5, 0.5, 0.4937], ["Ga", 0.6667, 0.8333, 0.4937], ["Ga", 0.5, 0.0, 0.4937], ["Ga", 0.6667, 0.3333, 0.4937], ["Ga", 0.8333, 0.6667, 0.4937], ["Ga", 0.8333, 0.1667, 0.4937], ["N", 0.1667, 0.6667, 0.4799], ["N", 0.3333, 1.0, 0.4799], ["N", 0.1667, 0.1667, 0.4799], ["N", 0.3333, 0.5, 0.4799], ["N", 0.5, 0.8333, 0.4799], ["N", 0.5, 0.3333, 0.4799], ["N", 0.6667, 0.6667, 0.4799], ["N", 0.8333, 1.0, 0.4799], ["N", 0.6667, 0.1667, 0.4799], ["N", 0.8333, 0.5, 0.4799], ["N", 0.0, 0.8333, 0.4799], ["N", 1.0, 0.3333, 0.4799], ["Ga", 0.1667, 0.6667, 0.4376], ["Ga", 0.3333, 1.0, 0.4376], ["Ga", 0.1667, 0.1667, 0.4376], ["Ga", 0.3333, 0.5, 0.4376], ["Ga", 0.5, 0.8333, 0.4376], ["Ga", 0.5, 0.3333, 0.4376], ["Ga", 0.6667, 0.6667, 0.4376], ["Ga", 0.8333, 1.0, 0.4376], ["Ga", 0.6667, 0.1667, 0.4376], ["Ga", 0.8333, 0.5, 0.4376], ["Ga", 0.0, 0.8333, 0.4376], ["Ga", 1.0, 0.3333, 0.4376], ["N", 0.0, 0.5, 0.4238], ["N", 0.1667, 0.8333, 0.4238], ["N", 0.0, 0.0, 0.4238], ["N", 0.1667, 0.3333, 0.4238], ["N", 0.3333, 0.6667, 0.4238], ["N", 0.3333, 0.1667, 0.4238], ["N", 0.5, 0.5, 0.4238], ["N", 0.6667, 0.8333, 0.4238], ["N", 0.5, 0.0, 0.4238], ["N", 0.6667, 0.3333, 0.4238], ["N", 0.8333, 0.6667, 0.4238], ["N", 0.8333, 0.1667, 0.4238], ["Ga", 0.0, 0.5, 0.3815], ["Ga", 0.1667, 0.8333, 0.3815], ["Ga", 0.0, 0.0, 0.3815], ["Ga", 0.1667, 0.3333, 0.3815], ["Ga", 0.3333, 0.6667, 0.3815], ["Ga", 0.3333, 0.1667, 0.3815], ["Ga", 0.5, 0.5, 0.3815], ["Ga", 0.6667, 0.8333, 0.3815], ["Ga", 0.5, 0.0, 0.3815], ["Ga", 0.6667, 0.3333, 0.3815], ["Ga", 0.8333, 0.6667, 0.3815], ["Ga", 0.8333, 0.1667, 0.3815], ["N", 0.1667, 0.6667, 0.3677], ["N", 0.3333, 1.0, 0.3677], ["N", 0.1667, 0.1667, 0.3677], ["N", 0.3333, 0.5, 0.3677], ["N", 0.5, 0.8333, 0.3677], ["N", 0.5, 0.3333, 0.3677], ["N", 0.6667, 0.6667, 0.3677], ["N", 0.8333, 1.0, 0.3677], ["N", 0.6667, 0.1667, 0.3677], ["N", 0.8333, 0.5, 0.3677], ["N", 0.0, 0.8333, 0.3677], ["N", 1.0, 0.3333, 0.3677], ["H", 0.3333, 1.0, 0.3457], ["H", 0.1667, 0.1667, 0.3457], ["H", 0.3333, 0.5, 0.3457], ["H", 0.5, 0.8333, 0.3457], ["H", 0.6667, 0.6667, 0.3457], ["H", 0.6667, 0.1667, 0.3457], ["H", 0.8333, 0.5, 0.3457], ["H", 0.0, 0.8333, 0.3457], ["H", 1.0, 0.3333, 0.3457], ["Ga", 0.0026, 0.5037, 0.9999], ["Ga", 0.1684, 0.8361, 0.0005], ["Ga", 0.0004, 0.0045, 0.0002], ["Ga", 0.1698, 0.3355, 0.9995], ["Ga", 0.3354, 0.6685, 0.0015], ["Ga", 0.3366, 0.1706, 0.0005], ["Ga", 0.5053, 0.506, 0.0015], ["Ga", 0.6678, 0.8425, 0.9999], ["Ga", 0.497, 0.9996, 0.0027], ["Ga", 0.6716, 0.3355, 0.0002], ["Ga", 0.84, 0.6736, 0.9953], ["Ga", 0.8382, 0.17, 0.0021], ["N", 0.1692, 0.6701, 0.0142], ["N", 0.3323, 0.004, 0.0147], ["N", 0.1698, 0.1699, 0.0136], ["N", 0.3358, 0.5014, 0.0134], ["N", 0.4996, 0.8344, 0.0152], ["N", 0.505, 0.3377, 0.0139], ["N", 0.6728, 0.6741, 0.0122], ["N", 0.8356, 0.003, 0.0149], ["N", 0.668, 0.1679, 0.0136], ["N", 0.834, 0.5054, 0.0127], ["N", 0.0015, 0.8368, 0.0127], ["N", 0.0051, 0.3382, 0.0142], ["Ga", 0.1668, 0.6671, 0.0562], ["Ga", 0.3325, 0.0003, 0.0566], ["Ga", 0.167, 0.167, 0.056], ["Ga", 0.3333, 0.4998, 0.0562], ["Ga", 0.5003, 0.8331, 0.0568], ["Ga", 0.5008, 0.3337, 0.0562], ["Ga", 0.669, 0.6684, 0.0552], ["Ga", 0.8337, 0.9999, 0.0566], ["Ga", 0.6671, 0.1672, 0.0564], ["Ga", 0.8335, 0.5017, 0.0553], ["Ga", 0.9995, 0.8332, 0.0554], ["Ga", 0.0012, 0.3345, 0.0562], ["N", 0.0, 0.5, 0.0699], ["N", 0.1667, 0.8333, 0.0699], ["N", 0.0, 0.0, 0.0699], ["N", 0.1667, 0.3333, 0.0699], ["N", 0.3333, 0.6667, 0.0699], ["N", 0.3333, 0.1667, 0.0699], ["N", 0.5, 0.5, 0.0699], ["N", 0.6667, 0.8333, 0.0699], ["N", 0.5, 0.0, 0.0699], ["N", 0.6667, 0.3333, 0.0699], ["N", 0.8333, 0.6667, 0.0699], ["N", 0.8333, 0.1667, 0.0699], ["Ga", 0.0, 0.5, 0.1122], ["Ga", 0.1667, 0.8333, 0.1122], ["Ga", 0.0, 0.0, 0.1122], ["Ga", 0.1667, 0.3333, 0.1122], ["Ga", 0.3333, 0.6667, 0.1122], ["Ga", 0.3333, 0.1667, 0.1122], ["Ga", 0.5, 0.5, 0.1122], ["Ga", 0.6667, 0.8333, 0.1122], ["Ga", 0.5, 0.0, 0.1122], ["Ga", 0.6667, 0.3333, 0.1122], ["Ga", 0.8333, 0.6667, 0.1122], ["Ga", 0.8333, 0.1667, 0.1122], ["N", 0.1667, 0.6667, 0.126], ["N", 0.3333, 1.0, 0.126], ["N", 0.1667, 0.1667, 0.126], ["N", 0.3333, 0.5, 0.126], ["N", 0.5, 0.8333, 0.126], ["N", 0.5, 0.3333, 0.126], ["N", 0.6667, 0.6667, 0.126], ["N", 0.8333, 1.0, 0.126], ["N", 0.6667, 0.1667, 0.126], ["N", 0.8333, 0.5, 0.126], ["N", 0.0, 0.8333, 0.126], ["N", 1.0, 0.3333, 0.126], ["Ga", 0.1667, 0.6667, 0.1682], ["Ga", 0.3333, 1.0, 0.1682], ["Ga", 0.1667, 0.1667, 0.1682], ["Ga", 0.3333, 0.5, 0.1682], ["Ga", 0.5, 0.8333, 0.1682], ["Ga", 0.5, 0.3333, 0.1682], ["Ga", 0.6667, 0.6667, 0.1682], ["Ga", 0.8333, 1.0, 0.1682], ["Ga", 0.6667, 0.1667, 0.1682], ["Ga", 0.8333, 0.5, 0.1682], ["Ga", 0.0, 0.8333, 0.1682], ["Ga", 1.0, 0.3333, 0.1682], ["N", 0.0, 0.5, 0.1821], ["N", 0.1667, 0.8333, 0.1821], ["N", 0.0, 0.0, 0.1821], ["N", 0.1667, 0.3333, 0.1821], ["N", 0.3333, 0.6667, 0.1821], ["N", 0.3333, 0.1667, 0.1821], ["N", 0.5, 0.5, 0.1821], ["N", 0.6667, 0.8333, 0.1821], ["N", 0.5, 0.0, 0.1821], ["N", 0.6667, 0.3333, 0.1821], ["N", 0.8333, 0.6667, 0.1821], ["N", 0.8333, 0.1667, 0.1821], ["Ga", 0.0, 0.5, 0.2243], ["Ga", 0.1667, 0.8333, 0.2243], ["Ga", 0.0, 0.0, 0.2243], ["Ga", 0.1667, 0.3333, 0.2243], ["Ga", 0.3333, 0.6667, 0.2243], ["Ga", 0.3333, 0.1667, 0.2243], ["Ga", 0.5, 0.5, 0.2243], ["Ga", 0.6667, 0.8333, 0.2243], ["Ga", 0.5, 0.0, 0.2243], ["Ga", 0.6667, 0.3333, 0.2243], ["Ga", 0.8333, 0.6667, 0.2243], ["Ga", 0.8333, 0.1667, 0.2243], ["N", 0.1667, 0.6667, 0.2382], ["N", 0.3333, 1.0, 0.2382], ["N", 0.1667, 0.1667, 0.2382], ["N", 0.3333, 0.5, 0.2382], ["N", 0.5, 0.8333, 0.2382], ["N", 0.5, 0.3333, 0.2382], ["N", 0.6667, 0.6667, 0.2382], ["N", 0.8333, 1.0, 0.2382], ["N", 0.6667, 0.1667, 0.2382], ["N", 0.8333, 0.5, 0.2382], ["N", 0.0, 0.8333, 0.2382], ["N", 1.0, 0.3333, 0.2382], ["H", 0.3333, 1.0, 0.2602], ["H", 0.1667, 0.1667, 0.2602], ["H", 0.3333, 0.5, 0.2602], ["H", 0.5, 0.8333, 0.2602], ["H", 0.6667, 0.6667, 0.2602], ["H", 0.6667, 0.1667, 0.2602], ["H", 0.8333, 0.5, 0.2602], ["H", 0.0, 0.8333, 0.2602], ["H", 1.0, 0.3333, 0.2602], ["O", 0.8602, 0.8407, 0.8905], ["Ta", 0.134, 0.3723, 0.843], ["O", 0.982, 0.4754, 0.6441], ["O", 0.1588, 0.5218, 0.8676], ["Ta", 0.1326, 0.0737, 0.737], ["O", 0.2795, 0.353, 0.8543], ["O", 0.1836, 0.8437, 0.9601], ["O", 0.5314, 0.5124, 0.6437], ["O", 0.2427, 0.7964, 0.7754], ["O", 0.0396, 0.7514, 0.8868], ["O", 0.7778, 0.9692, 0.8465], ["Ta", 0.7382, 0.7768, 0.7243], ["O", 0.5429, 0.7468, 0.79], ["O", 0.0962, 0.7768, 0.832], ["O", 0.1169, 0.1909, 0.71], ["Ta", 0.4297, 0.1447, 0.8816], ["O", 0.1405, 0.7927, 0.6462], ["O", 0.9749, 0.2314, 0.8636], ["O", 0.6273, 0.3278, 0.6442], ["La", 0.2675, 0.7826, 0.8665], ["O", 0.435, 0.1318, 0.7909], ["O", 0.5687, 0.5949, 0.8427], ["O", 0.6389, 0.3739, 0.7585], ["La", 0.9277, 0.5286, 0.921], ["O", 0.7757, 0.8914, 0.6878], ["O", 0.7196, 0.3765, 0.695], ["La", 0.0082, 0.2299, 0.672], ["La", 0.5149, 0.1437, 0.6945], ["O", 0.9465, 0.631, 0.7775], ["O", 0.3445, 0.0374, 0.8494], ["Ta", 0.661, 0.4795, 0.6696], ["O", 0.959, 0.8947, 0.7265], ["La", 0.4686, 0.4491, 0.7456], ["Ta", 0.4385, 0.6167, 0.8178], ["O", 0.5066, 0.3198, 0.8543], ["La", 0.6529, 0.0744, 0.9313], ["O", 0.1678, 0.3277, 0.9588], ["O", 0.6733, 0.4861, 0.9122], ["O", 0.3661, 0.2005, 0.9606], ["Ta", 0.6176, 0.2147, 0.7803], ["O", 0.4672, 0.9776, 0.9633], ["Ta", 0.7861, 0.1285, 0.7409], ["O", 0.3391, 0.673, 0.9606], ["Ta", 0.003, 0.1914, 0.9377], ["O", 0.4933, 0.3997, 0.6937], ["O", 0.7009, 0.9097, 0.7451], ["Ta", 0.9367, 0.7834, 0.8573], ["O", 0.7753, 0.59, 0.8614], ["O", 0.6581, 0.3213, 0.9584], ["O", 0.7991, 0.1079, 0.6444], ["La", 0.1156, 0.365, 0.7665], ["O", 0.2966, 0.6635, 0.6456], ["O", 0.0186, 0.0278, 0.6459], ["O", 0.3161, 0.5437, 0.7476], ["Ta", 0.0926, 0.7976, 0.7911], ["La", 0.3808, 0.5388, 0.6742], ["La", 0.9802, 0.8407, 0.6743], ["O", 0.4652, 0.857, 0.9117], ["O", 0.8263, 0.0433, 0.9112], ["La", 0.4358, 0.7839, 0.7467], ["O", 0.1918, 0.6737, 0.9151], ["O", 0.0131, 0.3453, 0.9171], ["O", 0.0438, 0.6712, 0.6968], ["Ta", 0.5177, 0.3517, 0.942], ["O", 0.5998, 0.1687, 0.8906], ["O", 0.42, 0.7341, 0.8434], ["La", 0.8229, 0.9617, 0.7982], ["O", 0.5432, 0.668, 0.7158], ["Ta", 0.6521, 0.9535, 0.6696], ["O", 0.1549, 0.4979, 0.6901], ["La", 0.2905, 0.1973, 0.8136], ["O", 0.2465, 0.2379, 0.7616], ["O", 0.2349, 0.5104, 0.8105], ["O", 0.0034, 0.0311, 0.9605], ["O", 0.4913, 0.5706, 0.8983], ["La", 0.689, 0.7365, 0.9301], ["O", 0.7707, 0.1223, 0.6996], ["O", 0.1041, 0.9686, 0.779], ["O", 0.6612, 0.8684, 0.9612], ["La", 0.087, 0.9319, 0.9261], ["O", 0.8156, 0.6363, 0.6455], ["La", 0.7106, 0.5389, 0.8052], ["O", 0.7184, 0.1056, 0.783], ["O", 0.8525, 0.1765, 0.9622], ["O", 0.0859, 0.1334, 0.9073], ["O", 0.8712, 0.7793, 0.8173], ["O", 0.8947, 0.3272, 0.7443], ["Ta", 0.5755, 0.4879, 0.8758], ["O", 0.205, 0.3519, 0.6447], ["O", 0.2661, 0.0524, 0.7177], ["O", 0.4199, 0.2941, 0.9053], ["Ta", 0.3297, 0.8167, 0.9404], ["O", 0.6029, 0.8052, 0.6435], ["O", 0.5084, 0.8964, 0.6979], ["Ta", 0.1204, 0.6166, 0.6663], ["O", 0.5258, 0.0191, 0.6493], ["O", 0.5954, 0.1182, 0.7396], ["La", 0.2561, 0.4982, 0.9158], ["O", 0.3161, 0.9914, 0.9078], ["O", 0.9984, 0.5145, 0.9614], ["La", 0.8621, 0.5254, 0.7309], ["O", 0.7202, 0.6587, 0.7562], ["O", 0.0386, 0.9916, 0.854], ["O", 0.9451, 0.1169, 0.7558], ["O", 0.4538, 0.45, 0.7971], ["O", 0.7676, 0.6405, 0.6992], ["O", 0.856, 0.6999, 0.9551], ["Ta", 0.9136, 0.0449, 0.8744], ["O", 0.0739, 0.2363, 0.8103], ["O", 0.515, 0.5025, 0.9599], ["O", 0.7175, 0.3353, 0.8099]]}, "structure_after_r2scan": {"lattice_angstrom": [[9.567, 5.524, 0.0], [-9.567, 5.524, 0.0], [0.0, 0.0, 46.31]], "sites_fractional": [["Ga", 0.992, 0.4904, 0.604], ["Ga", 0.1589, 0.8244, 0.6073], ["Ga", 0.9967, 0.999, 0.607], ["Ga", 0.1729, 0.3363, 0.6063], ["Ga", 0.328, 0.6685, 0.6058], ["Ga", 0.3295, 0.1643, 0.5992], ["Ga", 0.5009, 0.5002, 0.6049], ["Ga", 0.6581, 0.8261, 0.6056], ["Ga", 0.5027, 0.001, 0.6102], ["Ga", 0.6615, 0.329, 0.6061], ["Ga", 0.8274, 0.659, 0.6067], ["Ga", 0.8248, 0.1548, 0.6063], ["N", 0.1592, 0.6607, 0.5913], ["N", 0.331, 0.9953, 0.5946], ["N", 0.1639, 0.1654, 0.5913], ["N", 0.3358, 0.5048, 0.5919], ["N", 0.4944, 0.8348, 0.5923], ["N", 0.496, 0.3311, 0.5909], ["N", 0.6663, 0.6654, 0.5913], ["N", 0.8277, 0.9916, 0.5918], ["N", 0.6635, 0.1642, 0.5926], ["N", 0.8275, 0.494, 0.5916], ["N", 0.9957, 0.8297, 0.5932], ["N", 0.9967, 0.3237, 0.5929], ["Ga", 0.166, 0.666, 0.5497], ["Ga", 0.3337, 0.9972, 0.5503], ["Ga", 0.1646, 0.1665, 0.5492], ["Ga", 0.3339, 0.5012, 0.55], ["Ga", 0.4993, 0.8339, 0.5504], ["Ga", 0.5011, 0.3347, 0.5489], ["Ga", 0.6675, 0.6675, 0.5497], ["Ga", 0.8325, 0.9986, 0.5501], ["Ga", 0.6662, 0.166, 0.5505], ["Ga", 0.8326, 0.4997, 0.5498], ["Ga", 0.999, 0.8327, 0.5508], ["Ga", 0.9993, 0.3313, 0.5503], ["N", 0.0, 0.5, 0.536], ["N", 0.1667, 0.8333, 0.536], ["N", 0.0, 0.0, 0.536], ["N", 0.1667, 0.3333, 0.536], ["N", 0.3333, 0.6667, 0.536], ["N", 0.3333, 0.1667, 0.536], ["N", 0.5, 0.5, 0.536], ["N", 0.6667, 0.8333, 0.536], ["N", 0.5, 0.0, 0.536], ["N", 0.6667, 0.3333, 0.536], ["N", 0.8333, 0.6667, 0.536], ["N", 0.8333, 0.1667, 0.536], ["Ga", 0.0, 0.5, 0.4937], ["Ga", 0.1667, 0.8333, 0.4937], ["Ga", 0.0, 0.0, 0.4937], ["Ga", 0.1667, 0.3333, 0.4937], ["Ga", 0.3333, 0.6667, 0.4937], ["Ga", 0.3333, 0.1667, 0.4937], ["Ga", 0.5, 0.5, 0.4937], ["Ga", 0.6667, 0.8333, 0.4937], ["Ga", 0.5, 0.0, 0.4937], ["Ga", 0.6667, 0.3333, 0.4937], ["Ga", 0.8333, 0.6667, 0.4937], ["Ga", 0.8333, 0.1667, 0.4937], ["N", 0.1667, 0.6667, 0.4799], ["N", 0.3333, 1.0, 0.4799], ["N", 0.1667, 0.1667, 0.4799], ["N", 0.3333, 0.5, 0.4799], ["N", 0.5, 0.8333, 0.4799], ["N", 0.5, 0.3333, 0.4799], ["N", 0.6667, 0.6667, 0.4799], ["N", 0.8333, 1.0, 0.4799], ["N", 0.6667, 0.1667, 0.4799], ["N", 0.8333, 0.5, 0.4799], ["N", 0.0, 0.8333, 0.4799], ["N", 1.0, 0.3333, 0.4799], ["Ga", 0.1667, 0.6667, 0.4376], ["Ga", 0.3333, 1.0, 0.4376], ["Ga", 0.1667, 0.1667, 0.4376], ["Ga", 0.3333, 0.5, 0.4376], ["Ga", 0.5, 0.8333, 0.4376], ["Ga", 0.5, 0.3333, 0.4376], ["Ga", 0.6667, 0.6667, 0.4376], ["Ga", 0.8333, 1.0, 0.4376], ["Ga", 0.6667, 0.1667, 0.4376], ["Ga", 0.8333, 0.5, 0.4376], ["Ga", 0.0, 0.8333, 0.4376], ["Ga", 1.0, 0.3333, 0.4376], ["N", 0.0, 0.5, 0.4238], ["N", 0.1667, 0.8333, 0.4238], ["N", 0.0, 0.0, 0.4238], ["N", 0.1667, 0.3333, 0.4238], ["N", 0.3333, 0.6667, 0.4238], ["N", 0.3333, 0.1667, 0.4238], ["N", 0.5, 0.5, 0.4238], ["N", 0.6667, 0.8333, 0.4238], ["N", 0.5, 0.0, 0.4238], ["N", 0.6667, 0.3333, 0.4238], ["N", 0.8333, 0.6667, 0.4238], ["N", 0.8333, 0.1667, 0.4238], ["Ga", 0.0, 0.5, 0.3815], ["Ga", 0.1667, 0.8333, 0.3815], ["Ga", 0.0, 0.0, 0.3815], ["Ga", 0.1667, 0.3333, 0.3815], ["Ga", 0.3333, 0.6667, 0.3815], ["Ga", 0.3333, 0.1667, 0.3815], ["Ga", 0.5, 0.5, 0.3815], ["Ga", 0.6667, 0.8333, 0.3815], ["Ga", 0.5, 0.0, 0.3815], ["Ga", 0.6667, 0.3333, 0.3815], ["Ga", 0.8333, 0.6667, 0.3815], ["Ga", 0.8333, 0.1667, 0.3815], ["N", 0.1667, 0.6667, 0.3677], ["N", 0.3333, 1.0, 0.3677], ["N", 0.1667, 0.1667, 0.3677], ["N", 0.3333, 0.5, 0.3677], ["N", 0.5, 0.8333, 0.3677], ["N", 0.5, 0.3333, 0.3677], ["N", 0.6667, 0.6667, 0.3677], ["N", 0.8333, 1.0, 0.3677], ["N", 0.6667, 0.1667, 0.3677], ["N", 0.8333, 0.5, 0.3677], ["N", 0.0, 0.8333, 0.3677], ["N", 1.0, 0.3333, 0.3677], ["H", 0.3333, 1.0, 0.3457], ["H", 0.1667, 0.1667, 0.3457], ["H", 0.3333, 0.5, 0.3457], ["H", 0.5, 0.8333, 0.3457], ["H", 0.6667, 0.6667, 0.3457], ["H", 0.6667, 0.1667, 0.3457], ["H", 0.8333, 0.5, 0.3457], ["H", 0.0, 0.8333, 0.3457], ["H", 1.0, 0.3333, 0.3457], ["Ga", 0.0012, 0.504, 0.9967], ["Ga", 0.1703, 0.8348, 0.0005], ["Ga", 0.0027, 0.0043, 0.001], ["Ga", 0.1712, 0.3357, 0.9988], ["Ga", 0.3361, 0.6673, 0.0013], ["Ga", 0.3377, 0.1711, 0.0006], ["Ga", 0.5072, 0.5054, 0.0015], ["Ga", 0.6685, 0.8427, 0.0007], ["Ga", 0.4972, 0.9982, 0.0026], ["Ga", 0.6722, 0.3341, 0.0004], ["Ga", 0.84, 0.6761, 0.9955], ["Ga", 0.8409, 0.1703, 0.0015], ["N", 0.1681, 0.6668, 0.0136], ["N", 0.3333, 0.0038, 0.0147], ["N", 0.1716, 0.1714, 0.0139], ["N", 0.3372, 0.5005, 0.0133], ["N", 0.4991, 0.8334, 0.0155], ["N", 0.5066, 0.3376, 0.0143], ["N", 0.673, 0.6745, 0.0128], ["N", 0.8378, 0.0039, 0.0152], ["N", 0.6697, 0.1665, 0.0136], ["N", 0.835, 0.5061, 0.0121], ["N", 0.0041, 0.8369, 0.0131], ["N", 0.0068, 0.3407, 0.0132], ["Ga", 0.1661, 0.666, 0.0556], ["Ga", 0.3325, 0.0003, 0.0564], ["Ga", 0.1673, 0.1676, 0.0559], ["Ga", 0.3334, 0.4996, 0.0559], ["Ga", 0.4999, 0.8329, 0.0568], ["Ga", 0.501, 0.3338, 0.0562], ["Ga", 0.6689, 0.6683, 0.0553], ["Ga", 0.8339, 0.0003, 0.0566], ["Ga", 0.6673, 0.1669, 0.0562], ["Ga", 0.8342, 0.502, 0.0548], ["Ga", 0.9999, 0.8331, 0.0554], ["Ga", 0.0017, 0.3356, 0.0554], ["N", 0.0, 0.5, 0.0699], ["N", 0.1667, 0.8333, 0.0699], ["N", 0.0, 0.0, 0.0699], ["N", 0.1667, 0.3333, 0.0699], ["N", 0.3333, 0.6667, 0.0699], ["N", 0.3333, 0.1667, 0.0699], ["N", 0.5, 0.5, 0.0699], ["N", 0.6667, 0.8333, 0.0699], ["N", 0.5, 0.0, 0.0699], ["N", 0.6667, 0.3333, 0.0699], ["N", 0.8333, 0.6667, 0.0699], ["N", 0.8333, 0.1667, 0.0699], ["Ga", 0.0, 0.5, 0.1122], ["Ga", 0.1667, 0.8333, 0.1122], ["Ga", 0.0, 0.0, 0.1122], ["Ga", 0.1667, 0.3333, 0.1122], ["Ga", 0.3333, 0.6667, 0.1122], ["Ga", 0.3333, 0.1667, 0.1122], ["Ga", 0.5, 0.5, 0.1122], ["Ga", 0.6667, 0.8333, 0.1122], ["Ga", 0.5, 0.0, 0.1122], ["Ga", 0.6667, 0.3333, 0.1122], ["Ga", 0.8333, 0.6667, 0.1122], ["Ga", 0.8333, 0.1667, 0.1122], ["N", 0.1667, 0.6667, 0.126], ["N", 0.3333, 1.0, 0.126], ["N", 0.1667, 0.1667, 0.126], ["N", 0.3333, 0.5, 0.126], ["N", 0.5, 0.8333, 0.126], ["N", 0.5, 0.3333, 0.126], ["N", 0.6667, 0.6667, 0.126], ["N", 0.8333, 1.0, 0.126], ["N", 0.6667, 0.1667, 0.126], ["N", 0.8333, 0.5, 0.126], ["N", 0.0, 0.8333, 0.126], ["N", 1.0, 0.3333, 0.126], ["Ga", 0.1667, 0.6667, 0.1682], ["Ga", 0.3333, 1.0, 0.1682], ["Ga", 0.1667, 0.1667, 0.1682], ["Ga", 0.3333, 0.5, 0.1682], ["Ga", 0.5, 0.8333, 0.1682], ["Ga", 0.5, 0.3333, 0.1682], ["Ga", 0.6667, 0.6667, 0.1682], ["Ga", 0.8333, 1.0, 0.1682], ["Ga", 0.6667, 0.1667, 0.1682], ["Ga", 0.8333, 0.5, 0.1682], ["Ga", 0.0, 0.8333, 0.1682], ["Ga", 1.0, 0.3333, 0.1682], ["N", 0.0, 0.5, 0.1821], ["N", 0.1667, 0.8333, 0.1821], ["N", 0.0, 0.0, 0.1821], ["N", 0.1667, 0.3333, 0.1821], ["N", 0.3333, 0.6667, 0.1821], ["N", 0.3333, 0.1667, 0.1821], ["N", 0.5, 0.5, 0.1821], ["N", 0.6667, 0.8333, 0.1821], ["N", 0.5, 0.0, 0.1821], ["N", 0.6667, 0.3333, 0.1821], ["N", 0.8333, 0.6667, 0.1821], ["N", 0.8333, 0.1667, 0.1821], ["Ga", 0.0, 0.5, 0.2243], ["Ga", 0.1667, 0.8333, 0.2243], ["Ga", 0.0, 0.0, 0.2243], ["Ga", 0.1667, 0.3333, 0.2243], ["Ga", 0.3333, 0.6667, 0.2243], ["Ga", 0.3333, 0.1667, 0.2243], ["Ga", 0.5, 0.5, 0.2243], ["Ga", 0.6667, 0.8333, 0.2243], ["Ga", 0.5, 0.0, 0.2243], ["Ga", 0.6667, 0.3333, 0.2243], ["Ga", 0.8333, 0.6667, 0.2243], ["Ga", 0.8333, 0.1667, 0.2243], ["N", 0.1667, 0.6667, 0.2382], ["N", 0.3333, 1.0, 0.2382], ["N", 0.1667, 0.1667, 0.2382], ["N", 0.3333, 0.5, 0.2382], ["N", 0.5, 0.8333, 0.2382], ["N", 0.5, 0.3333, 0.2382], ["N", 0.6667, 0.6667, 0.2382], ["N", 0.8333, 1.0, 0.2382], ["N", 0.6667, 0.1667, 0.2382], ["N", 0.8333, 0.5, 0.2382], ["N", 0.0, 0.8333, 0.2382], ["N", 1.0, 0.3333, 0.2382], ["H", 0.3333, 1.0, 0.2602], ["H", 0.1667, 0.1667, 0.2602], ["H", 0.3333, 0.5, 0.2602], ["H", 0.5, 0.8333, 0.2602], ["H", 0.6667, 0.6667, 0.2602], ["H", 0.6667, 0.1667, 0.2602], ["H", 0.8333, 0.5, 0.2602], ["H", 0.0, 0.8333, 0.2602], ["H", 1.0, 0.3333, 0.2602], ["O", 0.8587, 0.8263, 0.8906], ["Ta", 0.1042, 0.3654, 0.8448], ["O", 0.9806, 0.4717, 0.6442], ["O", 0.0851, 0.4999, 0.8656], ["Ta", 0.1288, 0.0584, 0.7379], ["O", 0.254, 0.3684, 0.8619], ["O", 0.1841, 0.8331, 0.9603], ["O", 0.5269, 0.5084, 0.6439], ["O", 0.2337, 0.7897, 0.7757], ["O", 0.0422, 0.7457, 0.8865], ["O", 0.7588, 0.9422, 0.8486], ["Ta", 0.7346, 0.7704, 0.7267], ["O", 0.5047, 0.7319, 0.7959], ["O", 0.093, 0.7687, 0.8319], ["O", 0.0995, 0.144, 0.7063], ["Ta", 0.4193, 0.1342, 0.8838], ["O", 0.1339, 0.7877, 0.6463], ["O", 0.9487, 0.206, 0.8623], ["O", 0.6261, 0.3261, 0.6445], ["La", 0.2648, 0.7815, 0.8661], ["O", 0.4366, 0.1221, 0.7946], ["O", 0.5694, 0.5838, 0.8434], ["O", 0.6313, 0.3604, 0.7605], ["La", 0.9396, 0.5051, 0.9131], ["O", 0.7714, 0.8826, 0.6898], ["O", 0.7023, 0.3641, 0.6966], ["La", 0.0119, 0.228, 0.6726], ["La", 0.5094, 0.1289, 0.6974], ["O", 0.9388, 0.6178, 0.7777], ["O", 0.3303, 0.0304, 0.8511], ["Ta", 0.6528, 0.4734, 0.6704], ["O", 0.9512, 0.8719, 0.7294], ["La", 0.462, 0.4415, 0.7458], ["Ta", 0.4184, 0.5904, 0.822], ["O", 0.4882, 0.3092, 0.8552], ["La", 0.654, 0.0754, 0.9326], ["O", 0.172, 0.325, 0.9581], ["O", 0.6789, 0.4663, 0.9118], ["O", 0.3682, 0.2026, 0.9613], ["Ta", 0.6182, 0.2069, 0.783], ["O", 0.4649, 0.9721, 0.9635], ["Ta", 0.7864, 0.1205, 0.7427], ["O", 0.3415, 0.6689, 0.9608], ["Ta", 0.0091, 0.1841, 0.9377], ["O", 0.4839, 0.4005, 0.6942], ["O", 0.6999, 0.9014, 0.748], ["Ta", 0.9356, 0.7733, 0.8568], ["O", 0.7804, 0.5784, 0.8608], ["O", 0.6525, 0.3063, 0.9595], ["O", 0.8021, 0.1069, 0.6452], ["La", 0.1125, 0.3595, 0.7683], ["O", 0.2954, 0.6651, 0.6454], ["O", 0.0149, 0.0201, 0.6457], ["O", 0.3096, 0.5348, 0.7488], ["Ta", 0.0818, 0.7873, 0.7913], ["La", 0.3873, 0.5505, 0.6747], ["La", 0.9722, 0.8358, 0.6756], ["O", 0.4767, 0.8555, 0.9131], ["O", 0.8188, 0.0269, 0.9131], ["La", 0.432, 0.7766, 0.7499], ["O", 0.2027, 0.6647, 0.9131], ["O", 0.0223, 0.3357, 0.9152], ["O", 0.0363, 0.6622, 0.6968], ["Ta", 0.5231, 0.3496, 0.9423], ["O", 0.5913, 0.1597, 0.8908], ["O", 0.3824, 0.6687, 0.8546], ["La", 0.8623, 0.9843, 0.8027], ["O", 0.5384, 0.6639, 0.7179], ["Ta", 0.6547, 0.9523, 0.6709], ["O", 0.1574, 0.4964, 0.6897], ["La", 0.2862, 0.1866, 0.8156], ["O", 0.2414, 0.23, 0.76], ["O", 0.2137, 0.4965, 0.8123], ["O", 0.0112, 0.0322, 0.9615], ["O", 0.5033, 0.5616, 0.8997], ["La", 0.685, 0.7428, 0.9306], ["O", 0.7675, 0.1141, 0.701], ["O", 0.0973, 0.964, 0.781], ["O", 0.6611, 0.8735, 0.9625], ["La", 0.0714, 0.9077, 0.9279], ["O", 0.8098, 0.6311, 0.6461], ["La", 0.7049, 0.5312, 0.8052], ["O", 0.7324, 0.1095, 0.7851], ["O", 0.86, 0.1772, 0.9618], ["O", 0.076, 0.1129, 0.9068], ["O", 0.8717, 0.7681, 0.8164], ["O", 0.8948, 0.3202, 0.7444], ["Ta", 0.583, 0.4792, 0.8761], ["O", 0.2056, 0.3501, 0.6448], ["O", 0.2678, 0.0368, 0.7209], ["O", 0.4147, 0.2846, 0.9068], ["Ta", 0.3325, 0.8101, 0.9398], ["O", 0.6074, 0.8042, 0.6443], ["O", 0.5071, 0.891, 0.6983], ["Ta", 0.1174, 0.6137, 0.6663], ["O", 0.5275, 0.0155, 0.65], ["O", 0.5925, 0.1028, 0.7425], ["La", 0.2675, 0.4905, 0.9105], ["O", 0.3117, 0.9747, 0.9089], ["O", 0.9833, 0.5109, 0.9581], ["La", 0.8545, 0.5167, 0.7313], ["O", 0.7053, 0.6406, 0.7573], ["O", 0.0226, 0.9812, 0.8513], ["O", 0.9501, 0.1118, 0.7554], ["O", 0.4286, 0.4327, 0.8003], ["O", 0.7594, 0.6308, 0.7], ["O", 0.855, 0.7208, 0.9565], ["Ta", 0.898, 0.0251, 0.8755], ["O", 0.0678, 0.2218, 0.812], ["O", 0.5267, 0.5036, 0.9605], ["O", 0.7172, 0.3311, 0.8121]]}, "definitions": "The barrier for holes is the channel's valence edge less the insulator's, and that for electrons is the insulator's conduction edge less the channel's. By our own rule, the glass's valence edge passes over one filled level for every 20 anions, which in oxides usually puts it 0.2 to 0.7 eV under the highest, and with nitrogen can put it further. Its conduction edge passes over up to as many empty levels that are spread over fewer than ten atoms.", "run_times": ["r²SCAN and HSE06 on the channel's crystal (4 atoms): 11 s on 16 vCPUs (Intel Xeon).", "melt, quench and vibrations of the glass with PET-MAD, 6 runs (96 atoms): 707 to 2,110 s each on 4 vCPUs (AMD EPYC, Intel Xeon).", "r²SCAN relaxation of the glass in the DFT code, 6 runs (96 atoms): 249 to 568 s each on 16 vCPUs (AMD EPYC).", "levels of the glass in the DFT code, once with HSE06 and twice with dielectric-dependent PBE0, 6 runs (96 atoms): 239 to 573 s each on 16 vCPUs (AMD EPYC, Intel Xeon).", "melt and quench of the insulator on the channel with PET-MAD, 10 runs (279 atoms): 656 to 1,798 s each on 16 vCPUs (AMD EPYC, Intel Xeon).", "r²SCAN relaxation of the stack in the DFT code, 10 runs (369 atoms): 472 to 1,297 s each on 16 vCPUs (AMD EPYC, Intel Xeon)."]}